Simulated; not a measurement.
{"step": "cyclo[CCCHCHCH]* → CHCHCHCC*", "face": "NiSi(111)", "about": "Part of a network of reactions for the thermal atomic layer deposition of NiSi on itself. The slab was cut from the crystal at rev-vdW-DF2's lattice (a = 5.156, b = 3.364, c = 5.600 Å), and is 8.2 Å thick, with its lowest 57% of atoms held and Ni and Si outermost. In rev-vdW-DF2 it had the lowest surface energy, by only 1 to 3%, of 39 endings of 9 low-index faces that aren't polar, each in its smallest cell, at chemical potentials midway between those of the film's equilibria with its two neighbouring solids. In rev-vdW-DF2's tests of this slab with Cl, CO and an adatom, a finer k-mesh than the energies' moved an energy of adsorption by up to 0.01 eV (0.8%), a wider cell (where the site was the same) by 0.009 eV (0.7%), and more held layers by 0.03 eV (2.3%), where the percentages are of those energies' mean size.", "method": "Plane-wave PAW DFT in our DFT code. rev-vdW-DF2 made the structures and vibrations, from starts that learned potentials proposed, and r²SCAN+rVV10, optB88-vdW and RPBE are single points on those structures. optB88-vdW is close kin to rev-vdW-DF2, so their agreement shows little, and RPBE has no dispersion, so it binds large fragments too weakly. A star marks what is adsorbed. Each fragment is alone in its cell on a clean face, where a film that grows is crowded and rough. Energies are electronic, with no zero-point energy unless they say so. The slab is Ni42Si48, with its lowest 51 atoms held, in a cell of 1.16 nm² by 25 Å, with a dipole correction. Its k-mesh is 2×2 shifted for structures and 3×3 shifted for energies, which are extrapolated from a Gaussian smearing of 0.2 eV. Each energy had a search for lower electronic states. rev-vdW-DF2's also tested for a magnet, and the other methods have spin only where it found one. Wavenumbers are with the slab held still, so by the reduced mass the stretch of a bond to one of its atoms is too low, by up to about half where that atom is much the lighter. Reactants and products are each at their lowest found, and apart, from runs that aren't among those timed here. Atoms count as bonded within 1.22 times the sum of their covalent radii plus 0.1 Å, and hollows of different stacking aren't told apart.", "search": "The learned potential PET-MAD began 18 scans and 40 guesses with the bonds half made, and refined the lowest, which it also tried at 24 other places. Another learned potential climbed from 32 copies of the lowest tops. DFT tried 4 of the lowest paths, and a lower one may exist. Moves between sites and conformers are taken to be faster than the step. One calculator jumped between all these structures, which is the likely cause of any warning on its trajectory's energy.", "known_errors": ["Against 15 barriers of small molecules on Ru, Rh, Ir and NiAl, derived from measurements (three are those of functionals that match molecular beams, one of them RPBE), the mean absolute error was 0.41 eV (46% of the mean size) in rev-vdW-DF2, 0.50 (55%) in r²SCAN+rVV10, 0.35 (39%) in optB88-vdW and 0.16 (18%) in RPBE. On average rev-vdW-DF2 put the 7 from the gas 0.56 eV (77%) too low, the 5 splittings on the surface 0.29 eV (31%) too low and the 3 recombinations 0.28 eV (22%) too high. In rev-vdW-DF2, 29 differences between them of over 0.2 eV (0.87 on average) were 58% off, and 86% had the right sign. So rev-vdW-DF2 missed our pass mark (0.2 eV and 25%, with differences under 50% off and 85% right in sign). RPBE met it. Trends between faces are barely tested. No measured case had a halogen, a precursor or a large ligand, or was on Mo or a silicide.", "A random 162 steps were searched again on PET-MAD alone, about three times as hard and from another seed. In rev-vdW-DF2 its top was over 0.1 eV lower (about 14% of a typical barrier) in 24, and that much higher in 11. Only 10 of the lower ones were converged saddles that lead to the products, and those were at most 0.5 eV lower.", "As a test of the program alone, VASP made r²SCAN+rVV10 single points on the same structures for 1099 steps of smaller fragments without spin. Its barriers differed from our DFT code's by a mean 0.004 eV (0.6% of their mean size), and by at most 0.03."], "outcome": "The top is a saddle that was converged on DFT's forces, with a negative curvature along its mode. DFT relaxations from its two sides gave the structures before and after it. Those could stop at 0.05 eV/Å, so either may be a shelf and no true minimum.", "top_above_the_reactants_eV": {"rev-vdW-DF2": 2.16, "r²SCAN+rVV10": 2.22, "optB88-vdW": 2.11, "RPBE": 2.29, "range": "0.18 eV, 8% of their mean size (0.11 eV without RPBE)"}, "reaction_energy_eV": {"rev-vdW-DF2": 0.7, "r²SCAN+rVV10": 0.67, "optB88-vdW": 0.69, "RPBE": 0.99, "range": "0.32 eV, 42% of their mean size (0.03 eV without RPBE)", "signs": "agree"}, "rates": {"about": "By transition-state theory, at kT/h over the highest in free energy of the top and the two sides, with no tunnelling, diffusion or count of equivalent paths. Where two fragments meet, a constant is per site, and is to be multiplied by both coverages. The adsorbate's atoms vibrate harmonically on a rigid slab, with imaginary modes and those under 50 cm⁻¹ raised to that, which understates the entropy of what is loosely bound.", "°C": [200, 300, 400], "forward": {"rev-vdW-DF2_zero_point_change_to_the_top_eV": -0.1, "rev-vdW-DF2_prefactor_over_the_top_at_300_°C_per_s": "4.0e+12", "log10_rate_constant_per_s": {"rev-vdW-DF2": [-9.4, -5.5, -2.7], "r²SCAN+rVV10": [-10.1, -6.0, -3.2], "optB88-vdW": [-8.8, -5.0, -2.4], "RPBE": [-10.8, -6.7, -3.7], "range": [2.0, 1.7, 1.3], "range_without_RPBE": [1.3, 1.0, 0.8]}}, "backward": {"rev-vdW-DF2_zero_point_change_to_the_top_eV": -0.04, "rev-vdW-DF2_prefactor_over_the_top_at_300_°C_per_s": "1.1e+13", "log10_rate_constant_per_s": {"rev-vdW-DF2": [-2.1, 0.6, 2.5], "r²SCAN+rVV10": [-3.1, -0.2, 1.8], "optB88-vdW": [-1.6, 1.0, 2.8], "RPBE": [-0.5, 1.9, 3.6], "range": [2.6, 2.1, 1.8], "range_without_RPBE": [1.5, 1.2, 1.0]}}}, "in_rev-vdW-DF2": {"apart": {"cyclo[CCCHCHCH]*": "C to 1 Si; C to 2 Si", "CHCHCHCC*": "C to 2 Si; C to 1 Ni and 1 Si; C to 1 Ni; C to 1 Si"}, "along_the_path": {"before": {"eV_against_the_top_on_the_structures_mesh": -2.12, "parting_C2–C3_Å": 1.45, "bonded": "C to 1 Si; C to 2 Si"}, "top": {"eV_against_the_top_on_the_structures_mesh": 0.0, "parting_C2–C3_Å": 2.09, "bonded": "C to 1 Ni and 1 Si; C to 2 Si; C to 1 Si"}, "after": {"eV_against_the_top_on_the_structures_mesh": -1.2, "parting_C2–C3_Å": 2.88, "bonded": "C to 1 Ni and 1 Si; C to 2 Ni and 2 Si; C to 1 Si"}}, "at_the_top": {"bonds_to_the_slab_Å": {"C1–Si(s)": [1.84], "C1–Ni(s)": [2.2], "C2–Si(s)": [1.87, 1.89], "C3–Si(s)": [1.89]}, "own_bonds_Å": {"C1–C2": 1.49, "C3–H4": 1.1, "C3–C5": 1.41, "C5–H6": 1.09, "C1–C7": 1.41, "C5–C7": 1.4, "C7–H8": 1.09}, "bader_charge_e": -2.59, "bader_charges_e": {"C1": -0.78, "C2": -1.3, "C3": -0.64, "H4": 0.06, "C5": -0.01, "H6": 0.05, "C7": -0.02, "H8": 0.05}, "work_function_eV": {"clean": 4.92, "with_it": 4.45}, "d_band_centre_of_the_bonded_atoms_when_clean_eV": -2.02, "largest_move_of_a_slab_atom_Å": 0.79, "wavenumbers_cm-1": "524i 88 194 241 295 341 425 529 605 644 688 756 850 858 996 1027 1082 1184 1220 1380 1401 3022 3060 3105", "structure_Å": "C1 0.00 0.00 1.20; C2 -1.25 -0.54 0.61; C3 -1.46 -2.00 2.10; H4 -2.44 -2.35 2.46; C5 -0.53 -1.44 2.98; H6 -0.53 -1.70 4.05; C7 0.36 -0.50 2.47; H8 1.22 -0.11 3.02; Ni(s) 1.22 -1.22 -0.18; Si(s) 0.66 1.15 -0.07; Si(s) -2.63 0.33 -0.29; Si(s) -1.00 -2.39 0.31"}}, "notes_on_the_results": {"doubts": ["The top moves an atom of the slab by 0.79 Å, so it doesn't simply lie on the face as that was cut."]}, "run_times": ["a search for a fragment's poses with the learned potential PET-MAD (98 atoms): 739 s on 16 vCPUs (AMD EPYC).", "a search for a step's saddles with the learned potential PET-MAD (98 atoms): 1,709 s on 16 vCPUs (AMD EPYC).", "rev-vdW-DF2 search for a saddle and its ends in our DFT code, with the learned potential PET-MAD choosing the steps, 2 runs (98 atoms): 616 to 1,064 s each on 16 vCPUs (AMD EPYC).", "rev-vdW-DF2 relaxation of a slab in our DFT code (90 atoms): 40 s on 16 vCPUs (AMD EPYC).", "rev-vdW-DF2 single point on a slab in our DFT code, with a search for lower electronic states, 3 runs (90 to 98 atoms): 27 to 378 s each on 16 vCPUs (AMD EPYC).", "r²SCAN+rVV10 single point on a slab in our DFT code, with a search for lower electronic states, 2 runs (90 to 98 atoms): 126 to 258 s each on 16 vCPUs (AMD EPYC).", "optB88-vdW single point on a slab in our DFT code, with a search for lower electronic states, 2 runs (90 to 98 atoms): 44 to 80 s each on 16 vCPUs (AMD EPYC).", "RPBE single point on a slab in our DFT code, with a search for lower electronic states, 2 runs (90 to 98 atoms): 29 to 59 s each on 16 vCPUs (AMD EPYC).", "searches for saddles and their ends with a learned potential, and not DFT (98 atoms): 10 s on one shared H100.", "rev-vdW-DF2 force constants of an adsorbate by finite differences in our DFT code, 2 runs (98 atoms): 514 to 599 s each on 16 vCPUs (AMD EPYC)."]}